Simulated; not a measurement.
{"formula": "Pd9InSb2", "space_group": "P4/mmm", "property": "plasma frequency and Fermi velocity", "method": {"name": "r²SCAN", "program": "The DFT code and BoltzTraP2 26.3.1", "known_error": "In our tests on 28 metals, its plasma frequencies missed the measured ones by 13% in the median and were mostly too high, most of all in the magnets Fe and FeSn, at 1.7 and 2.6 times the measured."}, "notes": ["BoltzTraP2 interpolated the bands from 693 irreducible k-points. The sums over the Fermi surface are at 300 K, without spin–orbit coupling. The plasma frequency is Drude's, unscreened. All electrons are taken to have one mean free path λ, which isn't calculated. Correlations that make electrons heavier are left out."], "structure": {"cell": {"a": 4.015, "c": 12.008}, "sites": [["Pd", "1a", 0, 0, 0], ["Pd", "2e", 0, 0.5, 0.5], ["Pd", "2g", 0, 0, 0.3361], ["Pd", "4i", 0, 0.5, 0.168], ["In", "1c", 0.5, 0.5, 0], ["Sb", "2h", 0.5, 0.5, 0.329]], "relaxed_in": "r²SCAN", "starting_structure": "a calculated one from the Alexandria database"}, "values": {"plasma_frequency_eV": 2.86, "rms_fermi_velocity_1e5_m_per_s": 3.87, "resistivity_times_mean_free_path_1e-16_ohm_m2": 25.4, "lowest_plasma_frequency_eV": 2.18, "highest_plasma_frequency_eV": 3.15, "resistivity_times_mean_free_path_along_best_axis_1e-16_ohm_m2": 21.2, "resistivity_times_mean_free_path_along_worst_axis_1e-16_ohm_m2": 42.2}, "ground_state": {"method": "r²SCAN", "program": "dft", "energy_above_hull_meV_per_atom": 21, "magnetic_order": "none"}, "notes_on_the_results": {"notes": ["The plasma frequency is 3.15 eV in the ab plane and 2.18 along c, with a root mean square of 2.86. On their own k-mesh, these sums have 0.34 states per eV and atom at the Fermi level.", "The resistivity times λ is 21.2 × 10⁻¹⁶ Ω m² in the ab plane and 42.2 along c, with a harmonic mean of 25.4."]}, "run_times": {"this_property": ["r²SCAN single point with band energies (12 atoms, 256 k-points, bands at 50 k-points): 26 s on 4 vCPUs (AMD EPYC).", "r²SCAN single point with band energies, 6 runs (12 atoms, 256 k-points): from 11 s (bands at 115 k-points) to 33 s (bands at 693 k-points) on 16 vCPUs (AMD EPYC), summing to 2.4 min.", "BoltzTraP2, band interpolation and Boltzmann transport, 4 runs (12 atoms, 7 bands): from 4 s (50 irreducible k-points) to 6 s (693 irreducible k-points) on 4 vCPUs (AMD EPYC), summing to 18 s.", "Together these used 41 vCPU-minutes."]}}